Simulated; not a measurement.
{"formula": "Sc5MgAl3", "space_group": "P6_3/mcm", "property": "magnetic ground state among collinear orders", "method": {"name": "r²SCAN", "program": "dft", "known_error": "On metals with no moment on V to Ni or in an f shell in our tests, it told rightly whether a magnet has a net moment or is an antiferromagnet in 4 of 7, gave moments to 7 of 18 that have no magnetic order, and made weak magnets' moments several times too large. Its competing phases and elements may have used any of our builds. Put on one zero, their energies agreed within 0.13 meV per atom in nine of ten, but about one magnetic run in fifty ended in another state."}, "notes": ["The moments are spins alone, and a site's is that within a sphere whose radius is about 0.4 of its atom's shortest bond.", "A label such as Sc1 counts that element's sites, in the structure's order.", "The polarisation is averaged over about 0.1 eV."], "caution": "Some of these results are doubtful; see the notes after them.", "structure": {"cell": {"a": 8.474, "c": 6.066}, "sites": [["Sc", "4d", "1/3", "2/3", 0], ["Sc", "6g", 0.3166, 0, 0.25], ["Mg", "2b", 0, 0, 0], ["Al", "6g", 0.6508, 0, 0.25]], "relaxed_in": "r²SCAN", "starting_structure": "a calculated one from the Alexandria database"}, "values": {"magnetic_order": "ferromagnetic", "kind_of_order_is_decided_in_this_method": false, "net_moment_μB_per_formula_unit": 1.23, "magnetisation_T": 0.076, "site_moments_μB": {"Sc1": 0.21, "Sc2": 0.12}, "spin_polarisation_at_fermi_level_percent": 49, "list_of_orders": [{"order": "parallel spins", "energy_meV_per_magnetic_atom": 0}, {"order": "spins opposed in none of the Sc1–Sc1 pairs at 3.03 Å and 1/3 at 4.89 Å", "energy_meV_per_magnetic_atom": 1.0}, {"order": "spins opposed in half of the Sc1–Sc1 pairs at 3.03 Å and none at 4.89 Å", "energy_meV_per_magnetic_atom": 2.0}, {"order": "no moments", "energy_meV_per_magnetic_atom": 3.6}]}, "ground_state": {"method": "r²SCAN", "program": "dft", "energy_above_hull_meV_per_atom": 13}, "notes_on_the_results": {"notes": ["By their coarse meshes of k-points, the list's energies can be several meV off.", "The magnetic order is undecided, since the lowest states are too close to rank with confidence. One of them has opposed spins and no net moment, and the values are for another. DFT often gives a metal weak moments that the real one lacks, so this one's may not be real.", "This is the lowest state found from 14 collinear starts. The list's distances and energies, per Sc, are from rougher runs with fewer k-points, on the structure relaxed from parallel spins. With the full k-points, and relaxed only where that promised a gain, the best other state of short period lies 1.0 meV per Sc higher. An order that turns over less often, as with two layers up and two down, or unevenly, as with one spin in four, lies closer to parallel spins, at +0.9 meV per Sc with the full k-points, but isn't counted as the best other state."]}}